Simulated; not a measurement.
{"formula": "Rb3MnNp2Te6", "space_group": "C2/m", "property": "electric field gradients and quadrupole couplings", "method": {"name": "r²SCAN+rVV10", "program": "dft", "known_error": "In our tests on 74 crystals, none a known magnet or with a U, 83 quadrupole couplings lay typically 10% from the measured ones, but small ones can be far off, and in four salts with nearly degenerate d orbitals Fe's Mössbauer splittings were mostly 1.6 to 3 times too large."}, "notes": ["The gradients are for atoms at rest. Vzz is the tensor's principal value of largest size. A coupling is the size of eQVzz/h, for the isotope's tabulated quadrupole moment Q (Stone, IAEA, INDC(NDS)-0833, 2021). A site's number counts its element's sites in the structure's order.", "Spin–orbit coupling is left out, which can move the gradients at and beside Np and Te. In our tests it moved some heavy elements' by next to nothing, and Bi's in Bi₂Se₃ by over half.", "The gradients are those of the magnetic state, whose order, uneven filling of the orbitals or slight distortion can give a site a gradient or an asymmetry that the structure's symmetry forbids. Where it makes a site's atoms differ, the largest is given. An NQR line leaves out the hyperfine field of that order, which would split it.", "The remaining notes are on the crystal's structure and ground state.", "A partly filled 5f shell has several states in r²SCAN, and a calculation can end in one that is up to 0.1 eV per atom above the lowest, with another gap and another ranking of the magnetic orders. In our tests, r²SCAN's volumes for metals with moments on uranium, plutonium or americium ran from 6% too small to 15% too large.", "The ground state's moments on neptunium are the spins alone, without the orbital moments that spin–orbit coupling brings. The real moments on neptunium, and their order, may be quite different, and in many such metals they vanish.", "r²SCAN+rVV10 can give a metal moments that are too large, or that the real one lacks, and can choose the wrong order."], "caution": "The crystal's structure or ground state is in some doubt; see the notes after the results.", "values": {"sites": {"Rb1": {"Vzz_1e21_V_per_m2": -4.0, "asymmetry": 0.05, "isotope": "87Rb", "quadrupole_coupling_size_MHz": 12.9, "highest_NQR_line_MHz": 6.45}, "Rb2": {"Vzz_1e21_V_per_m2": -3.94, "asymmetry": 0.0, "isotope": "87Rb", "quadrupole_coupling_size_MHz": 12.7, "highest_NQR_line_MHz": 6.35}, "Mn": {"Vzz_1e21_V_per_m2": 0.33, "asymmetry": 0.49, "Vzz_axis": "at 70° to its shortest bond (to Te)", "isotope": "55Mn", "quadrupole_coupling_size_MHz": 2.64, "highest_NQR_line_MHz": 0.76}, "Np": {"Vzz_1e21_V_per_m2": null}, "Te1": {"Vzz_1e21_V_per_m2": 9.95, "asymmetry": 0.32}, "Te2": {"Vzz_1e21_V_per_m2": 9.83, "asymmetry": 0.38}}}, "structure": {"cell": {"a": 7.767, "b": 13.463, "c": 8.796, "beta": 107.2}, "sites": [["Rb", "2a", 0, 0, 0], ["Rb", "4g", 0, 0.3296, 0], ["Mn", "2d", 0, 0.5, 0.5], ["Np", "4h", 0, 0.1661, 0.5], ["Te", "4i", 0.2453, 0, 0.6992], ["Te", "8j", 0.2257, 0.3397, 0.6967]], "relaxed_in": "r²SCAN+rVV10", "starting_structure": "a calculated one from the Alexandria database"}, "ground_state": {"method": "r²SCAN+rVV10", "program": "dft", "energy_above_hull_meV_per_atom": 59, "magnetic_order": "ferromagnetic", "kind_of_order_is_decided_in_this_method": false}, "notes_on_the_results": {"notes": ["In 10²¹ V/m², Vzz comes out as +10.5 (asymmetry 0.04) at Np. That isn't given as a value, since the f shell may be partly filled, and this calculation can't be relied on for which of its orbitals are filled.", "By Löwdin's projections, Mn's d orbitals hold 5.33 electrons, and dxy + dx²−y² − (dxz + dyz)/2 − dz² is +0.02, with z along the axis of Vzz. These counts move charge from anions to cations, so they compare only between sites with like neighbours, and to about 0.03 electron. A positive imbalance makes Vzz more positive, but uneven p orbitals, which aren't counted, often outweigh it.", "At Rb1, Rb2, Te1 and Te2, a coarser mesh of k-points may change the gradient by up to a quarter, or by 0.04 × 10²¹ V/m² where it is small.", "The remaining notes are on the crystal's structure and ground state.", "The magnetic order is undecided, since the lowest states are too close to rank with confidence.", "The ground state's Fermi level lies about 0.5 eV below a gap of about 0.8 eV, with 1 hole between them for every 12 atoms. DFT can miss strong correlation in the 5f bands of neptunium, so the real states at the Fermi level may be quite different."]}, "run_times": {"this_property": ["r²SCAN+rVV10 single point with electric field gradients, 2 runs (12 atoms, spin-polarised): 2.2 min (245 k-points) and 2.6 min (448 k-points) on 16 vCPUs (Intel Xeon).", "r²SCAN+rVV10 single point (12 atoms, 240 k-points, spin-polarised): 2.6 min on 16 vCPUs (Intel Xeon).", "Together these used 2.0 vCPU-hours."]}}